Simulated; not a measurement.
{"formula": "BaAgGa2Si", "space_group": "Imm2", "property": "optical response and colour of a metal", "method": {"name": "r²SCAN", "program": "dft", "known_error": "In our tests on 21 metals, its reflectance near 633 nm missed the measured one by 4 percentage points in the median, but by 19 to 28 in copper, TiN and AuAl₂, and in an earlier test by 38 in VN."}, "notes": ["The spectrum is that of independent particles, without local fields or spin–orbit coupling. The free electrons' damping isn't calculated, but taken as 0.1 eV. The transitions between bands are smeared by 0.1 eV, and their lifetimes, which would smooth peaks and dips, are left out.", "A reflectance is a flat surface's at normal incidence, and the colour is that of its mirror reflection in daylight. They and ε are means over polarisations. The film is free-standing and has that mean ε, and the sunlight is AM1.5G. The sphere is far smaller than the wavelength, and a value for a range is a mean over photon energy.", "r²SCAN puts the filled d bands of Ag too high, so any transitions from them begin too low, in a true metal by some tenths of an eV.", "The lowest plasmon is taken as the first energy at which ε₁ rises through zero with an ε₂ under 2, or under 5 if that zero is sharp. The strongest peak of energy loss can lie far higher. Over 8 eV ε₁ often grazes zero, so the plasmon can be many eV wide, and another zero could have counted. Its energy hasn't been tested against measurement."], "structure": {"cell": {"a": 4.446, "b": 4.581, "c": 10.82}, "sites": [["Ba", "2a", 0, 0, 0], ["Ag", "2b", 0, 0.5, 0.2544], ["Ga", "2a", 0, 0, 0.6159], ["Ga", "2b", 0, 0.5, 0.7475], ["Si", "2a", 0, 0, 0.3794]], "relaxed_in": "r²SCAN", "starting_structure": "a calculated one from the Alexandria database"}, "values": {"unscreened_plasma_energy_of_free_electrons_eV": 4.09, "least_unscreened_plasma_energy_over_polarisations_eV": 3.34, "polarisation_of_plasmon_and_onset": "along a", "lowest_plasmon_eV": 12.19, "interband_onset_eV": null, "reflectance_percent": {"450 nm": 56, "550 nm": 57, "633 nm": 50, "650 nm": 49}, "permittivity_at_633_nm": {"ε1": 7.9, "ε2": 18}, "interband_ε2": {"0.5 eV": 49, "0.75 eV": 34, "1 eV": 18, "1.25 eV": 19, "1.5 eV": 19, "2 eV": 19, "3 eV": 16, "5 eV": 6.7}, "colour_CIELAB": {"L*": 79, "a*": -3, "b*": -1, "C*": 4}, "sunlight_absorbed_by_an_opaque_piece_percent": 44, "daylight_through_a_10_nm_film_percent": 19, "width_of_hyperbolic_range_eV": 0.0, "absorption_of_a_small_sphere_in_water_um2_per_um3": {"400 to 700 nm": 13, "700 to 1350 nm": 6.6}, "mean_interband_ε2_from_800_to_2500_nm": 26}, "ground_state": {"method": "r²SCAN", "program": "dft", "energy_above_hull_meV_per_atom": 45, "magnetic_order": "none"}, "notes_on_the_results": {"notes": ["The free electrons' plasma energy is 4.09 eV (4.7 along a, 4.1 along b and 3.3 along c). The plasmon is given for light polarised along a, where the crystal conducts best. That polarisation's ε₁ first rises through zero at 1.40 eV, but with an ε₂ of 13 that is too damped to count as a plasmon. The lowest zero that is sharp, or has little loss, is the plasmon at 12.19 eV.", "Up to 8 eV, the mean ε₂ of the transitions between bands has local peaks of 50 at 0.6 eV and 26 at 2.2 eV. For light polarised along a, the ε₂ of the transitions between bands is already over 1 at 0.3 eV, the lowest energy that is looked at, so no onset is given. A clear window, in which it stays under 1 just above the plasmon, is looked for only where the plasmon lies under 5 eV.", "At 633 nm, by axis, ε is 16 + 16i along a, 10 + 18i along b and −1.9 + 22i along c. Depending on the polarisation, it reflects 45% along a, 46% along b and 57% along c, a contrast of 11 points by the unrounded values.", "The absorption of a small sphere of it in water has no strong, clear peak between 0.5 and 5 eV, but rises to 80 μm² per μm³ by 5 eV. The sphere's plasmon needs ε₁ near −3.5 and a small ε₂.", "From 1.69 eV to 2.48 eV, ε₁ is negative for one polarisation and positive for another, and that is the widest of several such stretches. But to count as hyperbolic it has to be larger in size than ε₂ in both, and no such range is 0.05 eV wide. Within that stretch it comes nearest at 2.38 eV, where ε is −3.8 + 27i along a, 3.6 + 26i along b and −1.7 + 16i along c."]}, "run_times": {"this_property": ["r²SCAN single point with independent-particle optics (5 atoms, 576 k-points, 67 bands, k·p interpolation between the k-points): 65 s on 4 vCPUs (AMD EPYC)."]}}